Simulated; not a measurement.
{"formula": "Sc3PtAg2", "space_group": "Cmmm", "property": "relaxed structure and formation energy", "method": {"name": "r²SCAN", "program": "dft", "known_error": "On alloys and other crystals with few anions or none in our tests, it missed measured formation enthalpies by 0.05 eV per atom and volumes by 1.5% on average. Its competing phases and elements may have used any of our builds. Put on one zero, their energies agreed within 0.13 meV per atom in nine of ten, but about one magnetic run in fifty ended in another state."}, "notes": ["A learned potential took the relaxation's first steps, and DFT finished it. No distortion of lower symmetry was looked for, except any that an order of spins or orbitals brings, so the crystal may be unstable against one.", "The values with spin–orbit coupling rest on a further run, with no atom moved. All the others leave it out.", "The hull is built from a list of measured and predicted phases of these elements, in the same method. Most of those were relaxed by a learned potential and then loosely by DFT, which in a few left the potential's cell as it was.", "In our tests the cohesive energies of 22 transition metals missed by 0.4 eV per atom on average, and a compound carries its elements' errors in proportion.", "The states at the Fermi level are averaged over about 0.1 eV.", "A label such as Sc1 counts that element's sites, in the structure's order.", "The formation energy is relative to hcp Sc (ferromagnetic in r²SCAN, unlike the real metal; the moments lower that metal by about 40 meV per Sc atom), fcc Pt and fcc Ag.", "Our list of phases has no other structure of this formula, so none was compared."], "structure": {"cell": {"a": 4.748, "b": 14.289, "c": 6.761}, "sites": [["Sc", "4k", 0, 0, 0.2439], ["Sc", "8n", 0, 0.3289, 0.2364], ["Pt", "4i", 0, 0.1576, 0], ["Ag", "2b", 0.5, 0, 0], ["Ag", "2c", 0.5, 0, 0.5], ["Ag", "4j", 0, 0.1681, 0.5]], "relaxed_in": "r²SCAN", "before_relaxation": {"source": "a calculated one from the Alexandria database", "space_group": "Cmmm", "cell": {"a": 4.744, "b": 14.318, "c": 6.858}, "sites": [["Sc", "4k", 0, 0, 0.2429], ["Sc", "8n", 0, 0.3292, 0.2357], ["Pt", "4i", 0, 0.159, 0], ["Ag", "2b", 0.5, 0, 0], ["Ag", "2c", 0.5, 0, 0.5], ["Ag", "4j", 0, 0.1678, 0.5]]}}, "values": {"formation_energy_eV_per_atom": -0.635, "energy_above_hull_meV_per_atom": 35, "cohesive_energy_eV_per_atom": 4.55, "band_gap_eV": 0.0, "states_at_fermi_level_per_eV_per_atom": 0.66, "unenhanced_sommerfeld_coefficient_mJ_per_K2_per_mol_of_atoms": 1.56, "density_g_per_cm3": 7.9, "volume_Å3_per_atom": 19.11, "magnetic_order": "none", "formation_energy_with_spin_orbit_eV_per_atom": -0.632, "band_gap_with_spin_orbit_eV": 0.0, "states_at_fermi_level_with_spin_orbit_per_eV_per_atom": 0.64, "dimensions_of_bonding": 3, "is_polar": false, "nearest_neighbours_Å": {"Sc–Pt": 2.79, "Sc–Ag": 2.89}, "neighbours": {"Sc1": "2 Pt at 2.79 Å, 6 Ag (2 at 2.89, 2 at 2.94 and 2 at 2.96 Å) and 6 Sc (1 at 3.30, 4 at 3.41 and 1 at 3.46 Å)", "Sc2": "3 Pt (2 at 2.87 and 1 at 2.92 Å), 5 Ag at 2.91 to 3.03 Å and 6 Sc at 3.20 to 3.56 Å", "Pt": "8 Sc (2 at 2.79, 4 at 2.87 and 2 at 2.92 Å) and 4 Ag (2 at 3.27 and 2 at 3.38 Å)", "Ag1": "8 Sc (4 at 2.89 and 4 at 2.92 Å), 4 Pt at 3.27 Å and 2 Ag at 3.38 Å", "Ag2": "8 Sc (4 at 2.94 and 4 at 3.03 Å) and 6 Ag at 3.38 Å", "Ag3": "8 Sc (2 at 2.91, 2 at 2.96 and 4 at 2.97 Å), 4 Ag (2 at 3.33 and 2 at 3.38 Å) and 2 Pt at 3.38 Å"}, "shortest_distances_of_other_pairs_Å": {"Pt–Pt": 3.55}, "lowest_mixture_of_other_formulas": [{"formula": "ScAg2", "space_group": "I4/mmm", "share_of_atoms": 0.5, "formation_energy_eV_per_atom": -0.292, "structure_is_from": "the Materials Project"}, {"formula": "Sc2Pt", "space_group": "Pnma", "share_of_atoms": 0.5, "formation_energy_eV_per_atom": -1.047, "structure_is_from": "the Materials Project"}], "energy_above_that_mixture_meV_per_atom": 35}, "notes_on_the_results": {"notes": ["No lower state came from starting with parallel or opposed spins."]}, "run_times": {"relaxation_and_ground_state": ["The learned potential PET-MAD, first guess at the structure, which DFT may not use (12 atoms): 11 s on 4 vCPUs (Intel Xeon).", "r²SCAN single point, 10 runs (12 atoms): from 11 s (160 k-points, light settings) to 32 s (144 k-points, spin-polarised, light settings) on 4 vCPUs (AMD EPYC), summing to 3.8 min.", "r²SCAN single point, 3 runs (spin-polarised, light settings): from 17 s (12 atoms, 144 k-points) to 23 s (24 atoms, 80 k-points) on 16 vCPUs (AMD EPYC), summing to 58 s.", "r²SCAN relaxation (12 atoms, 160 k-points, 6 steps): 14 s on 16 vCPUs (AMD EPYC).", "r²SCAN single point with band energies (12 atoms, 192 k-points, bands at 190 k-points): 17 s on 16 vCPUs (AMD EPYC).", "r²SCAN single point with density of states (12 atoms, 72 k-points, 576-point k-mesh for the density of states): 10 s on 16 vCPUs (AMD EPYC).", "r²SCAN+SOC single point with density of states (12 atoms, 72 k-points, 576-point k-mesh for the density of states): 33 s on 16 vCPUs (AMD EPYC).", "Together these used 51 vCPU-minutes."]}}